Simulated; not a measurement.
{"formula": "Sb8Se3S9", "space_group": "P-1", "property": "point defect", "of": {"defect": "V on Sb's site", "site": ["Sb", "2i", 0.0511, 0.4671, 0.3536]}, "method": {"name": "HSE06 supercell at one k-point, with the atoms held where r²SCAN+rVV10 left them after a search in PBEsol, and corrected for its size", "program": "VASP 6.6.1, with our DFT code for the band gap and the permittivities, and pydefect 0.10.1 for the correction", "known_error": "Twelve levels of V to Ni in five semiconductors, none an oxide or halide, lay 0.2 eV too near the valence band on average and up to 0.75."}, "notes": ["Where V has a partly filled d or f shell, its levels are less sure, since its structures and spins are r²SCAN's, and a hybrid too can misplace such a shell.", "Only the nearest neighbours are listed, so longer bonds may be left out.", "The remaining notes are on the crystal's structure and ground state.", "The gap in r²SCAN+rVV10 is typically 20 to 30% too narrow, by our tests."], "caution": "Some of these results are doubtful; see the notes after them.", "structure": {"cell": {"a": 7.746, "b": 11.295, "c": 12.222, "alpha": 90.31, "beta": 108.35, "gamma": 90}, "sites": [["Sb", "2i", 0.0511, 0.4671, 0.3536], ["Sb", "2i", 0.113, 0.3342, 0.9701], ["Sb", "2i", 0.1396, 0.8228, 0.5312], ["Sb", "2i", 0.2049, 0.96, 0.1508], ["Sb", "2i", 0.3083, 0.0334, 0.8532], ["Sb", "2i", 0.3606, 0.168, 0.473], ["Sb", "2i", 0.3928, 0.6721, 0.0293], ["Sb", "2i", 0.4448, 0.5336, 0.6462], ["Se", "2i", 0.0186, 0.1958, 0.7832], ["Se", "2i", 0.0961, 0.8691, 0.944], ["Se", "2i", 0.2711, 0.3048, 0.2863], ["S", "2i", 0.0633, 0.0613, 0.3783], ["S", "2i", 0.1461, 0.3757, 0.5458], ["S", "2i", 0.187, 0.5591, 0.1204], ["S", "2i", 0.2284, 0.6893, 0.7044], ["S", "2i", 0.3143, 0.4431, 0.8739], ["S", "2i", 0.3492, 0.6203, 0.4515], ["S", "2i", 0.3983, 0.1231, 0.0468], ["S", "2i", 0.4345, 0.9414, 0.6212], ["S", "2i", 0.4776, 0.8063, 0.2051]], "relaxed_in": "r²SCAN+rVV10", "starting_structure": "an ordered model of a disordered alloy, made by putting other elements into a structure from the Materials Project or the Crystallography Open Database and relaxing it with the learned potential PET-OMat"}, "values": {"host_band_gap_eV": 1.68, "stable_charges": null, "transition_levels": [{"charges": "+1/0", "above_valence_band_eV": null, "below_conduction_band_eV": null}, {"charges": "0/-1", "above_valence_band_eV": null, "below_conduction_band_eV": null}, {"charges": "-1/-3", "above_valence_band_eV": null, "below_conduction_band_eV": null}]}, "ground_state": {"method": "r²SCAN+rVV10", "program": "our DFT code", "energy_above_hull_meV_per_atom": 4, "magnetic_order": "none"}, "notes_on_the_results": {"notes": ["Charges from +2 to −4 were calculated, in a supercell of 80 atoms whose images lie 12.2 Å apart. There, at one mean-value k-point, away from Γ, VASP relaxed 41 defect structures with PBEsol, and then, with r²SCAN+rVV10, the best at each charge that the defect held. A relaxation stops, often at its first step in the second functional, once it is predicted to gain under 4 meV more in the first or 8 meV in the second, and that gain is counted. One that runs out of steps may have up to 50 meV left. The size correction (after Kumagai and Oba) uses a static permittivity of 12 to 106 by axis. Of three sites it is on the one that is lowest at a charge of +2, by 0.04 and 0.18 eV in PBEsol. Its other charges were started only there, and on another site its levels may differ. Of the eight sites that Sb has, only three were calculated.", "VASP then ran HSE06 on six of the defect's structures and on the perfect cell, with the atoms held. Those are the states that were stable in r²SCAN or might become so, and the hybrid hasn't tested any other charge. The valence-band top is the perfect cell's highest level, moved by r²SCAN's step from its k-point to the true top, and the gap of 1.7 eV is HSE06's by our DFT code. These values leave out spin–orbit coupling, which narrows the ground state's gap by 0.04 eV.", "As the Fermi level rises through the gap, the defect's charge seems to go from +1 to 0, then −1, then −3. (+1/0) isn't settled, and came out 0.43 eV above the valence-band top and 1.25 eV below the conduction-band bottom. (0/−1) isn't settled, and came out 0.89 eV above the valence-band top and 0.80 eV below the conduction-band bottom. (−1/−3) isn't settled: at a charge of −2, a further hole may well be held like the one before it, but this method can't show by how much. Whatever that state's energy, the charges −1 and −3 cross 1.22 eV above the valence-band top and 0.46 eV below the conduction-band bottom. The charge of −1 may not be stable at all, since the state at a charge of −2 may lie lower.", "Counting from the valence-band top, the study from r²SCAN+rVV10's energies, in the same gap, has (+2/+1) at 0.35 eV; (+1/0) at 0.73 eV; (0/−1) at 1.00 eV; (−1/−3) unsettled at 1.18 eV. Not all of that study's levels are settled.", "At a charge of +1, with one unpaired electron and 78% of the atoms' spin on one V, it has 4 S at 2.12 to 2.44 Å and 1 Se at 2.53 Å, where Sb had 4 S at 2.46 to 2.86 Å and 1 Se at 2.79 Å, and lies 0.8 Å off the site. At a charge of 0, with two unpaired electrons and 89% of the atoms' spin on one V, it has 4 S at 2.25 to 2.50 Å and 1 Se at 2.59 Å, where Sb had 4 S at 2.46 to 2.86 Å and 1 Se at 2.79 Å, and lies 0.5 Å off the site. At a charge of −1, with three unpaired electrons and 92% of the atoms' spin on one V, it has 4 S at 2.42 to 2.55 Å and 1 Se at 2.68 Å, where Sb had 4 S at 2.46 to 2.86 Å and 1 Se at 2.79 Å. At a charge of −3, with three unpaired electrons and 92% of the atoms' spin on one V, it has 5 S at 2.48 to 2.59 Å and 1 Se at 2.67 Å, where Sb had 4 S at 2.46 to 2.86 Å and 1 Se at 2.79 Å, and one S atom has moved 1.0 Å towards the defect's site.", "At a charge of +2, HSE06 leaves a force of 0.8 eV/Å, net of any in the perfect cell, on an atom of a localised state that misses being stable by 0.11 eV, so that state might gain up to some tenths of an eV by relaxing.", "These further numbers aren't settled. By HSE06's own states, at +2, +1, 0, −1, −2 and −3, (−2/−3) lies 0.48 eV inside the valence band."]}, "run_times": {"this_property": ["Our DFT code, r²SCAN single point, 2 runs (40 atoms): 12 s (12 k-points) and 31 s (45 k-points) on 16 vCPUs (AMD EPYC).", "Our DFT code, r²SCAN single point with band energies, 6 runs (40 atoms): from 18 s (12 k-points, bands at 15 k-points) to 62 s (12 k-points, bands at 69 k-points) on 16 vCPUs (AMD EPYC), summing to 3.8 min.", "Our DFT code, HSE06 single point with band energies (40 atoms, 6 k-points, bands at 5 k-points): 7.8 min on 32 vCPUs (AMD EPYC).", "Our DFT code, r²SCAN DFPT Γ-point phonons, permittivity and Born charges with their ground state (40 atoms, 24 k-points, further k-points of its own for the field's response): 13 min on 16 vCPUs (AMD EPYC).", "Our DFT code, r²SCAN DFPT Γ-point phonons with their ground state (40 atoms, 90 k-points): 33 min on 16 vCPUs (AMD EPYC).", "pydefect, finite-size charge corrections, 44 runs: 2 to 4 s each on 4 vCPUs, summing to 2.1 min.", "Its runs, timed or not, include those on the perfect crystal, and the semilocal search for the defect's structures."]}}